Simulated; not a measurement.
{"material": "amorphous B₆₀C₄₀ at 1.830 g/cm³", "nominal_atomic_percent": {"B": 60.0, "C": 40.0}, "how_its_cells_were_made": "Learned potentials (NEPs) cooled 6 melts of about 100 atoms (starting temperature 3100 to 3400 K) at 6.8 to 7.4 K/ps, at the stated density. Of several coolings of each, the amorphous one of lowest energy was annealed by the learned potential PET-MAD. The amorphous ones were 6 from NEP89. VASP, in r²SCAN+rVV10 without spin, then relaxed each glass's atoms at 0 K. Springs hindered gas molecules from forming while it was hot. The density is an input. So fast a quench leaves far more dangling bonds than a real film has, and the composition may really crystallise or unmix.", "cells": 6, "density": {"method": "It's an input.", "g_per_cm3": 1.83}, "pressure": {"method": "The static pressure at that density, in r²SCAN+rVV10 by our DFT code.", "known_error": "It was within 1.5 GPa of VASP's in 19 films. It depends on the quench, and isn't a prediction of a deposited film's stress.", "gpa": -6.7}, "thermal_conductivity": {"method": "Calculated by the harmonic theory of Allen and Feldman, in r²SCAN+rVV10 without spin, by our plane-wave PAW DFT code. That relaxed each cell's atoms again at its volume, to 0.003 eV/Å, and found its force constants by perturbation theory, at 500 eV and the k-point (¼, ¼, ¼). They were interpolated to 4×4×4 wavevectors. The long-ranged forces of the Born charges are left out in every cell, where the filled and empty levels at that k-point, which may be a defect's, lie within 0.5 eV, and the levels there are smeared by 0.05 eV. A mode's diffusivity sums its couplings to the others by the heat flux, and we gave that sum's delta function a Gaussian's standard deviation of 2.1 to 2.2 meV, which is four spacings of the lower half of the modes. The modes have Bose–Einstein statistics, and the structure is frozen at every temperature. Anharmonicity, the long free paths of sound waves, any electrons' heat and a film's interfaces are left out.", "known_error": "It failed its check, and can read far too low. For 17 films of silicon nitride, silicon and carbon at room temperature, it gave a median 0.7 of the measured value, and 0.4 to 1.0 for eight in ten. It told them apart no better than one constant does. Hydrogenated silicon came out at a third of the measured value, and a bulk diamond-like carbon at under a tenth. Three carbon films read 0.8 to 1.5 at room temperature, and 0.4 to 0.9 at 100 K.", "numerical_tests": "In tests on ten networks' cells, more k-points moved the value at 300 K by 1% or less, and the Born charges' forces by up to 3%. Twice the atoms raised silicon's by 11%. VASP's force constants, with our own sum, agreed within about 1% in one cell.", "cautions": ["Some of these results are doubtful; see the notes after them."], "at_300_k_w_per_m_k": 1.32, "its_standard_error_over_the_cells": 0.03, "by_cell_at_300_k_w_per_m_k": {"1": 1.31, "2": 1.28, "3": 1.41, "4": 1.34, "5": 1.23, "6": 1.32}, "thermal_diffusivity_at_300_k_mm2_per_s": 0.683, "by_temperature_w_per_m_k": {"100 K": 0.382, "150 K": 0.666, "200 K": 0.927, "250 K": 1.14, "300 K": 1.32, "400 K": 1.56, "500 K": 1.7, "600 K": 1.8}, "notes_on_the_results": {"cautions": ["In every cell, halving or doubling the Gaussian changes the value at 100 K by 16 to 23%."]}}, "minimum_thermal_conductivity": {"method": "Cahill and Pohl's formula, for comparison, with the speeds of sound from Voigt's averages of VASP's r²SCAN+rVV10 elastic constants. For those a learned potential proposed how the ions follow a strain.", "known_error": "For 17 films, the value at 300 K was a median 0.75 of the measured one, and 0.55 to 1.5 for eight in ten. It told them apart no better than one constant does.", "longitudinal_and_transverse_speeds_km_per_s": [11.0, 6.62], "at_300_k_w_per_m_k": 1.7, "at_high_temperature_w_per_m_k": 2.9}, "thermodynamics": {"method": "Our harmonic sums over the same r²SCAN+rVV10 modes of our DFT code, at constant volume.", "known_error": "They weren't checked against measurements. They leave out anharmonicity, expansion, the glass transition and the configurational entropy.", "heat_capacity_j_per_g_k": {"100 K": 0.189, "150 K": 0.403, "200 K": 0.635, "250 K": 0.856, "300 K": 1.05, "400 K": 1.36, "500 K": 1.58, "600 K": 1.73}, "vibrational_entropy_at_300_k_j_per_k_and_mole_of_atoms": 7.73, "zero_point_energy_mev_per_atom": 129.0}, "vibrations": {"method": "Our sums over the same harmonic r²SCAN+rVV10 modes and Allen–Feldman diffusivities of our DFT code, with the cells pooled. A participation ratio is 1 where all atoms share a mode's energy equally.", "known_error": "They weren't checked against measurements. In four cells of various glasses, VASP's wavenumbers agreed within about 5 cm⁻¹ (root mean square). So small a cell describes the lowest band poorly, and overstates a localised mode's participation ratio.", "columns": ["per cent of the modes", "their mean diffusivity in mm²/s", "per cent of the conductivity at 300 K", "their mean participation ratio at Γ"], "by_wavenumber_per_cm": {"0 to 100": [0.6, 3.619, 6.5, null], "100 to 200": [4.3, 1.167, 14.7, 0.37], "200 to 300": [6.8, 0.887, 16.4, 0.44], "300 to 400": [8.8, 0.746, 16.1, 0.47], "400 to 500": [11.0, 0.66, 15.4, 0.48], "500 to 600": [12.1, 0.596, 12.9, 0.5], "600 to 700": [11.7, 0.516, 8.8, 0.48], "700 to 800": [9.1, 0.428, 4.5, 0.42], "800 to 900": [7.8, 0.356, 2.5, 0.38], "900 to 1000": [7.5, 0.275, 1.4, 0.32], "1000 to 1100": [7.4, 0.157, 0.6, 0.26], "1100 to 1200": [5.9, 0.093, 0.2, 0.17], "1200 to 1300": [3.5, 0.043, 0.0, 0.1], "1300 to 1400": [2.0, 0.01, 0.0, 0.05], "1400 to 1500": [0.8, 0.004, 0.0, 0.03], "1500 to 1600": [0.7, 0.002, 0.0, 0.04], "1800 to 1900": [0.1, 0.0, 0.0, 0.02]}}, "notes_on_the_results": {"remarks": ["The cells that count have small voids, as 3% of their volume lies over 2.5 Å from any atom."]}, "run_times": ["r²SCAN+rVV10 relaxation, perturbation theory and Allen–Feldman sums in our DFT code, 6 runs (100 atoms): 322 to 395 s each on 16 vCPUs (AMD EPYC)."]}